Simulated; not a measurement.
{"formula": "C19H14Cl2N2O", "space_group": "P-1", "property": "electric field gradients and quadrupole couplings", "method": {"name": "r²SCAN+rVV10", "program": "dft", "known_error": "In our tests on 74 crystals, 83 quadrupole couplings of various elements lay typically 10% from the measured ones, and within 25% four times in five, though small ones can be far off."}, "notes": ["The gradients are for atoms at rest. Vzz is the tensor's principal value of largest size. A coupling is the size of eQVzz/h, for the isotope's tabulated quadrupole moment Q (Stone, IAEA, INDC(NDS)-0833, 2021). A site's number counts its element's sites in the structure's order.", "Our tests had no ²H, and no ¹⁴N in a molecule. Where water or a CH₃, NH₃ or NH₄ group turns, a measured coupling is an average, and can be far smaller."], "caution": "Some of these results are doubtful; see the notes after them.", "structure": {"cell": {"a": 8.81, "b": 9.039, "c": 11.282, "alpha": 64.97, "beta": 72.8, "gamma": 74.31}, "sites": [["C", "2i", 0.011, 0.2888, 0.1787], ["C", "2i", 0.001, 0.7326, 0.1446], ["C", "2i", 0.0596, 0.2654, 0.9635], ["C", "2i", 0.0504, 0.6984, 0.9273], ["C", "2i", 0.1125, 0.219, 0.746], ["C", "2i", 0.1202, 0.3299, 0.6137], ["C", "2i", 0.1743, 0.2473, 0.1773], ["C", "2i", 0.2011, 0.0592, 0.7727], ["C", "2i", 0.1971, 0.8224, 0.2768], ["C", "2i", 0.2119, 0.2801, 0.5098], ["C", "2i", 0.2255, 0.2246, 0.9627], ["C", "2i", 0.2406, 0.6994, 0.2225], ["C", "2i", 0.2802, 0.2156, 0.0686], ["C", "2i", 0.2924, 0.0092, 0.6683], ["C", "2i", 0.2909, 0.8317, 0.3515], ["C", "2i", 0.297, 0.1193, 0.5367], ["C", "2i", 0.3868, 0.5869, 0.2407], ["C", "2i", 0.4318, 0.7172, 0.3733], ["C", "2i", 0.479, 0.5973, 0.3181], ["H", "2i", 0.0528, 0.4544, 0.5931], ["H", "2i", 0.0903, 0.9143, 0.2572], ["H", "2i", 0.1949, 0.9726, 0.8754], ["H", "2i", 0.2183, 0.2382, 0.2605], ["H", "2i", 0.2185, 0.3668, 0.4074], ["H", "2i", 0.2182, 0.66, 1.0129], ["H", "2i", 0.2541, 0.9279, 0.3924], ["H", "2i", 0.3109, 0.1996, 0.8793], ["H", "2i", 0.3585, 0.8839, 0.6906], ["H", "2i", 0.3688, 0.0809, 0.455], ["H", "2i", 0.3816, 0.4733, 0.1195], ["H", "2i", 0.4104, 0.4904, 0.6667], ["H", "2i", 0.5064, 0.7223, 0.4321], ["H", "2i", 0.4454, 0.5817, 0.825], ["O", "2i", 0.2079, 0.6556, 0.9237], ["N", "2i", 0.1562, 0.6892, 0.1395], ["N", "2i", 0.4348, 0.4619, 0.1914], ["Cl", "2i", 0.1208, 0.6788, 0.6837], ["Cl", "2i", 0.4838, 0.157, 0.0715]], "relaxed_in": "r²SCAN+rVV10", "starting_structure": "a measured one from the Crystallography Open Database"}, "values": {"sites": {"C1": {"Vzz_1e21_V_per_m2": 3.1, "asymmetry": 0.81}, "C2": {"Vzz_1e21_V_per_m2": 2.97, "asymmetry": 0.3}, "C3": {"Vzz_1e21_V_per_m2": 1.36, "asymmetry": 0.59}, "C4": {"Vzz_1e21_V_per_m2": -2.66, "asymmetry": 0.22}, "C5": {"Vzz_1e21_V_per_m2": 2.11, "asymmetry": 0.68}, "C6": {"Vzz_1e21_V_per_m2": 2.86, "asymmetry": 0.17}, "C7": {"Vzz_1e21_V_per_m2": 2.36, "asymmetry": 0.15}, "C8": {"Vzz_1e21_V_per_m2": 2.71, "asymmetry": 0.18}, "C9": {"Vzz_1e21_V_per_m2": 2.7, "asymmetry": 0.32}, "C10": {"Vzz_1e21_V_per_m2": 3.15, "asymmetry": 0.05}, "C11": {"Vzz_1e21_V_per_m2": 2.68, "asymmetry": 0.26}, "C12": {"Vzz_1e21_V_per_m2": -1.94, "asymmetry": 0.69}, "C13": {"Vzz_1e21_V_per_m2": 3.08, "asymmetry": 0.99}, "C14": {"Vzz_1e21_V_per_m2": 3.11, "asymmetry": 0.07}, "C15": {"Vzz_1e21_V_per_m2": 2.25, "asymmetry": 0.2}, "C16": {"Vzz_1e21_V_per_m2": 3.01, "asymmetry": 0.16}, "C17": {"Vzz_1e21_V_per_m2": -2.74, "asymmetry": 0.72}, "C18": {"Vzz_1e21_V_per_m2": 3.22, "asymmetry": 0.07}, "C19": {"Vzz_1e21_V_per_m2": 1.9, "asymmetry": 0.43}, "H1": {"Vzz_1e21_V_per_m2": 2.87, "asymmetry": 0.07, "isotope": "2H", "quadrupole_coupling_size_MHz": 0.198, "highest_NQR_line_MHz": 0.152}, "H2": {"Vzz_1e21_V_per_m2": 2.9, "asymmetry": 0.07, "isotope": "2H", "quadrupole_coupling_size_MHz": 0.2, "highest_NQR_line_MHz": 0.154}, "H3": {"Vzz_1e21_V_per_m2": 2.87, "asymmetry": 0.06, "isotope": "2H", "quadrupole_coupling_size_MHz": 0.198, "highest_NQR_line_MHz": 0.152}, "H4": {"Vzz_1e21_V_per_m2": 2.88, "asymmetry": 0.07, "isotope": "2H", "quadrupole_coupling_size_MHz": 0.199, "highest_NQR_line_MHz": 0.152}, "H5": {"Vzz_1e21_V_per_m2": 2.89, "asymmetry": 0.06, "isotope": "2H", "quadrupole_coupling_size_MHz": 0.2, "highest_NQR_line_MHz": 0.153}, "H6": {"Vzz_1e21_V_per_m2": 1.3, "asymmetry": 0.44, "isotope": "2H", "quadrupole_coupling_size_MHz": 0.09, "highest_NQR_line_MHz": 0.077}, "H7": {"Vzz_1e21_V_per_m2": 2.94, "asymmetry": 0.08, "isotope": "2H", "quadrupole_coupling_size_MHz": 0.203, "highest_NQR_line_MHz": 0.156}, "H8": {"Vzz_1e21_V_per_m2": 2.82, "asymmetry": 0.07, "isotope": "2H", "quadrupole_coupling_size_MHz": 0.195, "highest_NQR_line_MHz": 0.15}, "H9": {"Vzz_1e21_V_per_m2": 2.88, "asymmetry": 0.06, "isotope": "2H", "quadrupole_coupling_size_MHz": 0.199, "highest_NQR_line_MHz": 0.152}, "H10": {"Vzz_1e21_V_per_m2": 2.87, "asymmetry": 0.05, "isotope": "2H", "quadrupole_coupling_size_MHz": 0.198, "highest_NQR_line_MHz": 0.151}, "H11": {"Vzz_1e21_V_per_m2": 3.81, "asymmetry": 0.16, "isotope": "2H", "quadrupole_coupling_size_MHz": 0.263, "highest_NQR_line_MHz": 0.208}, "H12": {"Vzz_1e21_V_per_m2": 2.89, "asymmetry": 0.09, "isotope": "2H", "quadrupole_coupling_size_MHz": 0.2, "highest_NQR_line_MHz": 0.154}, "H13": {"Vzz_1e21_V_per_m2": 2.87, "asymmetry": 0.06, "isotope": "2H", "quadrupole_coupling_size_MHz": 0.199, "highest_NQR_line_MHz": 0.152}, "H14": {"Vzz_1e21_V_per_m2": 3.52, "asymmetry": 0.18, "isotope": "2H", "quadrupole_coupling_size_MHz": 0.244, "highest_NQR_line_MHz": 0.193}, "O": {"Vzz_1e21_V_per_m2": 13.1, "asymmetry": 0.32, "isotope": "17O", "quadrupole_coupling_size_MHz": 8.12, "highest_NQR_line_MHz": 2.39}, "N1": {"Vzz_1e21_V_per_m2": -7.08, "asymmetry": 0.15, "isotope": "14N", "quadrupole_coupling_size_MHz": 3.5, "highest_NQR_line_MHz": 2.76}, "N2": {"Vzz_1e21_V_per_m2": -8.76, "asymmetry": 0.2, "isotope": "14N", "quadrupole_coupling_size_MHz": 4.33, "highest_NQR_line_MHz": 3.46}, "Cl1": {"Vzz_1e21_V_per_m2": 35.9, "asymmetry": 0.12, "Vzz_axis": "towards a neighbouring C", "isotope": "35Cl", "quadrupole_coupling_size_MHz": 70.9, "highest_NQR_line_MHz": 35.5}, "Cl2": {"Vzz_1e21_V_per_m2": 35.9, "asymmetry": 0.11, "Vzz_axis": "towards a neighbouring C", "isotope": "35Cl", "quadrupole_coupling_size_MHz": 70.9, "highest_NQR_line_MHz": 35.5}}}, "ground_state": {"method": "r²SCAN+rVV10", "program": "dft", "energy_above_hull_meV_per_atom": 275, "magnetic_order": "none"}, "notes_on_the_results": {"notes": ["By Löwdin's projections, Cl1's p orbital along the axis of Vzz holds 1.26 electrons, and the two across it 1.93 each on average; Cl2's p orbital along the axis of Vzz holds 1.27 electrons, and the two across it 1.94 each on average. These counts move charge from anions to cations, so they compare only between sites with like neighbours, and to about 0.03 electron. In our tests such counts followed large changes of a gradient, but not always those of about 10%.", "Where the asymmetry is near 1, Vzz's sign and axis say little.", "The remaining notes are on the crystal's structure and ground state.", "Its volume ends 7% smaller than in the measured structure from which it began. The calculation leaves out thermal and zero-point expansion.", "In our tests on crystals of molecules, so narrow a gap in r²SCAN+rVV10 was typically 25 to 40% narrower than HSE06's, which may itself be too narrow."]}, "run_times": {"this_property": ["r²SCAN+rVV10 single point with electric field gradients (76 atoms, 60 k-points): 31 s on 16 vCPUs (Intel Xeon).", "r²SCAN+rVV10 single point (76 atoms, 60 k-points): 2.0 min on 16 vCPUs (Intel Xeon).", "Together these used 40 vCPU-minutes."]}}